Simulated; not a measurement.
{"film": "amorphous ZrSiO₄", "guest": "W", "charge": "+3", "method": "Plane-wave PAW DFT in our DFT code, at Γ, in fixed periodic cells with one added atom of the guest. Many starts were proposed by a learned potential, and r²SCAN found every structure here, with a cutoff of 330 eV, coarse grids and a held total spin. Energies are single points at those structures, with a free spin and the program's search for lower electronic states, in r²SCAN, r²SCAN+rVV10 and PBEsol at 570 eV, and in HSE06 and DD-PBE0 at 510 eV. (The cutoffs are smooth, and the program's warnings quote their upper ends, 10% higher.) Another method may prefer another site, spin or path than r²SCAN's. DD-PBE0 is PBE0 with 1/ε∞ of exact exchange, here 0.3. A full shell with a wide gap was tested for a magnetic state only in r²SCAN. There is no spin–orbit coupling, and no thermal or zero-point term. A cell's highest filled and lowest empty Kohn–Sham levels are given where they lie at the guest, shifted for its images, which can put them outside the gap.", "cells": "The film is modelled by 6 periodic cells, with no surface, which were chosen from 8 for a low energy, a wide gap and few dangling bonds. First the learned potential PET-MAD-S 1.6 quenched them from the melt at a median rate of about 70 K/ps, with springs to keep hot anions from pairing. r²SCAN, in an earlier build of our DFT code, then aged each by keeping whichever of over 100 local disturbances lowered it, and r²SCAN+rVV10 relaxed it to zero stress. This record uses 2 of them.", "check_against_measurements": "This film and charge haven't been checked. In the method's main check, which it missed, singly charged ions' barriers in SiO₂ and As₂Se₃ were about a quarter too low. Six looser comparisons were from 56% too low to 31% too high, and four disputed or doubtful measurements were missed by factors of 2 to 9.", "known_errors": "Cells' barriers scatter by a median 21% of their mean. A missed chain leaves a barrier too high, and a missed site too low. Searched twice as hard from another seed, 11 barriers under 2.8 eV moved by a mean of 7% (37% at worst). Higher ones are usually too high: 11 moved by a mean of 12% (39% at worst), mostly downwards. The RPA, at r²SCAN's structures, differed from 113 full shells' barriers by a mean of 4%, and VASP's r²SCAN from 14 barriers by 1%. In cells four times as large, 9 barriers at charge +1 moved by a mean of 1.4%, and 3 other saddles weren't found again. Real films have rarer and deeper traps, and other defects, than a few small cells do.", "film_alone": {"atoms_in_a_cell": {"O": 72, "Si": 18, "Zr": 18}, "density_g_per_cm3": 3.84, "r²SCAN_permittivity_at_Γ_as_a_median_of_three_cells": {"static": 10.43, "optical": 3.29}, "gap_at_Γ_eV": {"r²SCAN": 4.34, "r²SCAN+rVV10": 4.32, "PBEsol": 3.81, "HSE06": 5.51, "DD-PBE0": 6.78}}, "definitions": "A cell's barrier is the highest top on the lowest chain of hops found that takes the guest from its lowest site to a site at least 10 Å away, and counts from the lowest site. The search, in r²SCAN, pulled the guest from the low sites in many directions, ran elastic bands between some of them, converged the saddles that mattered, and relaxed to both sides of each. The other methods were run only at the first site and r²SCAN's one or two highest tops, so they can miss their own highest. It's that atom's own barrier, with no field and no other defect. The charge is the whole cell's, and the barrier has no correction for its images. The film's strain energy is that of its atoms as they stand, with the guest taken away, over the untouched film. Its lasting change compares the last site with the first, each emptied and relaxed. Two of the film's atoms count as bonded up to 0.33 Å over their covalent radii's sum, unless both are Si, Ge, B or P and they share two or more N, O or C neighbours. A bond is listed as broken or made only if their distance also changes by over 0.5 Å, and a metal's contacts with metals, Si or Ge aren't listed.", "this_charge's_mean_energy_over_the_stablest_at_mid-gap_eV": {"r²SCAN": 0.0, "HSE06": 0.25}, "mean_barrier_eV": {"r²SCAN": 3.91, "r²SCAN+rVV10": 3.86, "PBEsol": 3.73, "HSE06": 4.14, "DD-PBE0": 4.22}, "methods_spread_percent_of_r²SCAN's": 13, "methods_agree_on_the_cells'_order": true, "rates": {"about": "log₁₀ of the rate a second of such a move, from each method's mean barrier, with an assumed prefactor of 10¹³ a second, no field, and the film and the charge unchanged. An error of 0.2 eV is 1.5 powers of ten at 400 °C.", "100 °C": {"r²SCAN": -39.8, "r²SCAN+rVV10": -39.1, "PBEsol": -37.4, "HSE06": -42.9, "DD-PBE0": -44.0, "r²SCAN's_slowest_and_fastest_cells": [-51.5, -28.2]}, "400 °C": {"r²SCAN": -16.3, "r²SCAN+rVV10": -15.9, "PBEsol": -14.9, "HSE06": -18.0, "DD-PBE0": -18.6, "r²SCAN's_slowest_and_fastest_cells": [-22.8, -9.8]}}, "by_cell": {"cell 1": {"search": "11 paths that a learned potential proposed, 461 pulls and 15 bands met 331 sites and 44 converged saddles, in 23,461 force calls, of which the last 9,279 gained little or nothing.", "barrier_eV": {"r²SCAN": 4.78, "r²SCAN+rVV10": 4.74, "PBEsol": 4.62, "HSE06": 5.04, "DD-PBE0": 5.12}, "r²SCAN": {"lowest_site": {"film's_bonds_changed": {"broken": {"Zr–O": 11}, "made": {"Zr–O": 10, "Si–O": 1}}, "neighbours_Å": "O 1.83, O 1.90, O 2.04, O 2.17, O 2.21, O 2.84", "guest's_Bader_charge_e": 2.03, "cell's_moment_μB": 1.0, "guest's_Hirshfeld_moment_μB": 0.74, "highest_filled_level": {"over_the_film's_valence_edge_eV": 1.54, "share_on_the_guest": 0.58}, "lowest_empty_level": {"over_the_film's_valence_edge_eV": 3.13, "share_on_the_guest": 0.41}, "film's_strain_energy_eV": 8.83, "atoms_within_3.6_Å_of_the_guest_xyz": "O 0.39 1.66 -0.67; O 0.74 -1.13 -1.34; O -1.42 -1.34 0.57; O 0.66 -1.52 1.41; O -0.82 1.24 1.63; O 2.40 0.12 1.51; Si -0.71 -2.47 1.53; Zr -2.91 -0.58 -0.52; Zr -1.54 2.62 0.04; Si 1.73 -0.87 2.58; Si 0.74 -2.43 -2.30; Si -0.39 1.26 3.20; O 0.49 -0.11 3.55"}, "highest_top": {"distance_from_the_lowest_site_Å": 6.1, "film's_bonds_changed_since_then": {"broken": {"Zr–O": 16, "Si–O": 1}, "made": {"Zr–O": 14}}, "neighbours_Å": "O 1.89, O 2.00, O 2.02, O 2.07, O 2.28, O 2.67, Zr 2.72", "guest's_Bader_charge_e": 2.02, "cell's_moment_μB": 1.0, "guest's_Hirshfeld_moment_μB": 0.75, "highest_filled_level": {"over_the_film's_valence_edge_eV": 1.77, "share_on_the_guest": 0.57}, "lowest_empty_level": {"over_the_film's_valence_edge_eV": 2.89, "share_on_the_guest": 0.46}, "film's_strain_energy_eV": 8.61, "atoms_within_3.6_Å_of_the_guest_xyz": "O -0.45 1.58 0.94; O 0.23 0.52 -1.92; O 0.29 -1.23 1.58; O -2.00 -0.33 0.41; O 1.09 -1.74 -1.00; O 2.12 1.48 0.66; Zr 1.02 2.35 -0.91; Zr -1.28 -2.34 0.71; O -1.39 -2.37 -1.44; Si 0.55 -0.59 3.06; O -1.09 2.54 -1.54; Si -3.30 0.58 -0.09; Si 2.92 0.52 1.67; Zr -1.59 1.16 -2.87; O -0.53 0.53 3.41; Zr 0.13 -1.82 -3.08"}, "hops": [{"top_eV": 3.6, "top_is": "the highest point of a pull or a band, as no saddle converged", "neighbours_at_the_top_Å": "O 1.85, O 2.00, O 2.07, O 2.29, O 2.71", "next_site_eV": 1.29, "neighbours_there_Å": "O 1.86, O 1.89, O 2.07, O 2.20, O 2.34, Zr 2.68", "guest_moves_Å": 1.7, "film's_largest_move_Å": 0.9, "lesser_sites_passed": 5}, {"top_eV": 4.65, "neighbours_at_the_top_Å": "O 1.77, O 1.97, O 2.17, O 2.37, O 2.66", "next_site_eV": 1.35, "neighbours_there_Å": "O 1.87, O 2.02, O 2.06, O 2.16, O 2.18", "guest_moves_Å": 0.8, "film's_largest_move_Å": 2.8, "lesser_sites_passed": 2}, {"top_eV": 4.48, "top_is": "the highest point of a pull or a band, as no saddle converged", "neighbours_at_the_top_Å": "O 1.82, O 1.96, O 2.02, O 2.19, O 2.20", "next_site_eV": 3.18, "neighbours_there_Å": "O 1.80, O 2.10, O 2.10, O 2.11, O 2.12, O 2.25, Zr 2.69", "guest_moves_Å": 3.9, "film's_largest_move_Å": 3.6, "lesser_sites_passed": 3}, {"top_eV": 4.78, "neighbours_at_the_top_Å": "O 1.89, O 2.00, O 2.02, O 2.07, O 2.28, O 2.67, Zr 2.72", "next_site_eV": 2.84, "neighbours_there_Å": "O 1.84, O 1.90, O 2.06, O 2.21, O 2.23, O 2.58, Zr 2.68", "guest_moves_Å": 0.8, "film's_largest_move_Å": 1.3}, {"top_eV": 4.15, "neighbours_at_the_top_Å": "O 1.84, O 1.94, O 1.97, O 2.07", "next_site_eV": 2.91, "neighbours_there_Å": "O 1.94, O 1.97, O 2.01, O 2.01, O 2.17", "guest_moves_Å": 2.6, "film's_largest_move_Å": 1.8, "lesser_sites_passed": 1}, {"top_eV": 4.76, "neighbours_at_the_top_Å": "O 1.96, O 2.05, O 2.10, O 2.10, O 2.15, Zr 2.50, O 2.56, O 2.77", "next_site_eV": 3.32, "neighbours_there_Å": "O 1.80, O 1.97, O 2.11, O 2.13, O 2.14", "guest_moves_Å": 2.7, "film's_largest_move_Å": 2.4, "lesser_sites_passed": 2}], "film's_bonds_changed_at_the_end": {"broken": {"Zr–O": 19, "Si–O": 1}, "made": {"Zr–O": 18}}, "lasting_change_in_the_film_eV": -0.65}}, "cell 2": {"search": "5 paths that a learned potential proposed, 556 pulls (36 of them drawing together atoms of the film that had lost a bond) and 8 bands met 341 sites and 42 converged saddles, in 22,004 force calls, of which the last 8,339 gained little or nothing.", "barrier_eV": {"r²SCAN": 3.05, "r²SCAN+rVV10": 2.98, "PBEsol": 2.83, "HSE06": 3.24, "DD-PBE0": 3.33}, "r²SCAN": {"lowest_site": {"film's_bonds_changed": {"broken": {"Zr–O": 6, "Si–O": 1}, "made": {"Zr–O": 3, "Si–O": 1}}, "neighbours_Å": "O 1.83, O 1.88, O 2.04, O 2.11, O 2.64", "guest's_Bader_charge_e": 2.06, "cell's_moment_μB": 1.0, "guest's_Hirshfeld_moment_μB": 0.78, "highest_filled_level": {"over_the_film's_valence_edge_eV": 1.79, "share_on_the_guest": 0.6}, "lowest_empty_level": {"over_the_film's_valence_edge_eV": 3.25, "share_on_the_guest": 0.38}, "film's_strain_energy_eV": 7.58, "atoms_within_3.6_Å_of_the_guest_xyz": "O -0.20 -1.75 0.49; O -1.42 0.81 0.92; O 1.97 0.50 -0.16; O 0.12 1.06 -1.82; O 0.61 2.49 0.62; Zr 0.02 1.20 2.49; O -2.01 -0.45 -2.21; Si -1.01 0.62 -2.90; Si 2.97 0.35 1.18; Zr 1.81 2.37 -1.33; O 2.10 0.59 2.55; Si 0.25 -3.16 1.22"}, "highest_top": {"distance_from_the_lowest_site_Å": 8.1, "film's_bonds_changed_since_then": {"broken": {"Zr–O": 5, "Si–O": 1}, "made": {"Zr–O": 8, "Si–O": 2}}, "neighbours_Å": "O 1.92, O 1.93, O 2.05, O 2.11, O 2.13, Zr 2.66, O 2.81", "guest's_Bader_charge_e": 2.02, "cell's_moment_μB": 1.0, "guest's_Hirshfeld_moment_μB": 0.79, "highest_filled_level": {"over_the_film's_valence_edge_eV": 1.17, "share_on_the_guest": 0.45}, "lowest_empty_level": {"over_the_film's_valence_edge_eV": 2.42, "share_on_the_guest": 0.53}, "film's_strain_energy_eV": 7.51, "atoms_within_3.6_Å_of_the_guest_xyz": "O -0.13 0.96 1.66; O -0.75 1.14 -1.37; O 0.79 -1.53 1.12; O -1.46 -1.53 0.00; O 1.44 1.55 -0.25; Zr 2.13 0.23 1.57; Si -0.56 -2.49 1.04; Si 0.59 2.22 -1.52; O 0.06 -1.14 -2.57; Zr -1.98 -0.93 -2.16; O -2.77 0.87 1.06; O 1.04 1.54 -2.95; Zr -1.68 1.73 2.64"}, "hops": [{"top_eV": 1.85, "neighbours_at_the_top_Å": "O 1.76, O 1.96, O 2.12, O 2.17, O 2.65, Zr 2.77", "next_site_eV": 0.64, "neighbours_there_Å": "O 1.80, O 1.93, O 2.00, O 2.08, O 2.84", "guest_moves_Å": 2.0, "film's_largest_move_Å": 2.5, "lesser_sites_passed": 7}, {"top_eV": 2.09, "neighbours_at_the_top_Å": "O 1.91, O 1.98, O 2.06, Si 2.40, O 2.48, O 2.50", "next_site_eV": 0.16, "neighbours_there_Å": "O 1.86, O 1.97, O 1.98, O 2.05, O 2.84", "guest_moves_Å": 2.3, "film's_largest_move_Å": 1.6, "lesser_sites_passed": 3}, {"top_eV": 1.75, "top_is": "the highest point of a pull or a band, as no saddle converged", "neighbours_at_the_top_Å": "O 1.93, O 1.93, O 1.98, O 2.30, O 2.70", "next_site_eV": 0.71, "neighbours_there_Å": "O 1.96, O 1.97, O 2.02, O 2.15, O 2.18", "guest_moves_Å": 1.8, "film's_largest_move_Å": 1.4, "lesser_sites_passed": 2}, {"top_eV": 2.9, "top_is": "the highest point of a pull or a band, as no saddle converged", "neighbours_at_the_top_Å": "O 2.00, O 2.13, O 2.18, O 2.19, O 2.26, O 2.49, O 2.52", "next_site_eV": 1.67, "neighbours_there_Å": "O 2.01, O 2.06, O 2.08, O 2.08, O 2.11, O 2.28", "guest_moves_Å": 1.9, "film's_largest_move_Å": 1.4, "lesser_sites_passed": 2}, {"top_eV": 3.05, "neighbours_at_the_top_Å": "O 1.92, O 1.93, O 2.05, O 2.11, O 2.13, Zr 2.66, O 2.81", "next_site_eV": 1.12, "neighbours_there_Å": "O 2.02, O 2.06, O 2.07, O 2.14, O 2.19, O 2.19, O 2.19", "guest_moves_Å": 3.3, "film's_largest_move_Å": 1.0, "lesser_sites_passed": 7}, {"top_eV": 2.07, "neighbours_at_the_top_Å": "O 2.02, O 2.08, O 2.10, O 2.11, O 2.12, O 2.13, O 2.62", "next_site_eV": 1.89, "neighbours_there_Å": "O 2.08, O 2.11, O 2.12, O 2.12, O 2.13, O 2.15, O 2.19", "guest_moves_Å": 0.7, "film's_largest_move_Å": 1.3, "lesser_sites_passed": 1}], "film's_bonds_changed_at_the_end": {"broken": {"Zr–O": 5, "Si–O": 1}, "made": {"Zr–O": 8, "Si–O": 1}}, "lasting_change_in_the_film_eV": -1.08}}}, "run_times": ["further relaxations at one charge, in r²SCAN at the searches' cutoff, in our DFT code, 2 runs (109 atoms): 162 to 214 s each on one H100.", "a stretch of the search for hops, in r²SCAN at the searches' cutoff, in our DFT code, 6 runs (109 atoms): 532 to 4,212 s each on one H100.", "searches for saddles and their ends with a learned potential, and not DFT, 4 runs (109 atoms): 692 to 853 s each on one shared H100.", "saddles from proposed paths, in r²SCAN at the searches' cutoff, in our DFT code, 2 runs (109 atoms): 333 to 771 s each on one H100.", "single points in r²SCAN, with the search for lower states, in our DFT code, 8 runs (108 to 109 atoms): 81 to 1,424 s each on 8 vCPUs (AMD EPYC 9755).", "single points in r²SCAN, then r²SCAN+rVV10, then PBEsol, with the search for lower states, in our DFT code, 6 runs (109 atoms): 190 to 503 s each on 8 vCPUs (AMD EPYC 9755).", "single points in HSE06, then DD-PBE0, with the search for lower states, in our DFT code, 6 runs (109 atoms): 32 to 62 s each on one H100.", "relaxations of the film with the guest taken out, in r²SCAN at the searches' cutoff, in our DFT code, 2 runs (108 atoms): 360 to 420 s each on 4 vCPUs (AMD EPYC 9755)."]}